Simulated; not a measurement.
{"material": "amorphous Be₂In₂O₅ on GaN", "family": "amorphous insulators on GaN and silicon carbide", "design": {"channel": "GaN", "host": "In", "guest": "Be", "share": 0.5, "nitrogen": 0}, "what": "one periodic stack of amorphous Be₂In₂O₅ and GaN(0001), with two interfaces", "formula": "Be30Ga120In30H18N120O84", "method": "Quenched from the melt with the learned potential PET-MAD, and partly relaxed in r²SCAN with the channel's inner planes held. The barriers use this stack's line-up, HSE06 edges for the channel, and dielectric-dependent PBE0 edges for the vibrating glass. The channel is two mirrored halves, whose backs are capped with hydrogen and face each other across a gap.", "check_against_measurements": {"summary": "Barriers for holes were compared with 18 photoemission values from three groups, mostly of simple oxides on GaN. A change of insulator within one group's values was 0.63 eV off, against 1.03 eV for predicting no change, but among the metal oxides alone it was hardly better than predicting no change. Barriers for electrons failed the same check (1.6 eV off, no better than no change), and oxynitrides, the interface's own dipole and the other properties are unchecked.", "properties": {"barrier for holes": {"bar": "missed, with an error in a change of 0.63 eV, where 0.5 was allowed and predicting no change gives 1.03", "least_change_taken_as_resolved": "0.65 eV"}}, "failed": {"barrier for electrons": "an error in a change of 1.63 eV, against a bar of 0.50 and 1.60 for predicting no change"}}, "known_limit": "Against 12 measured cases on GaN and SiC, ten of this method's conduction edges were within about 0.8 eV, as often high as low. MgO's was about 3 eV too low, and that of an oxide of Al and Ti 1.5 eV too high. So a change in the barrier for electrons between insulators was no better than predicting none.", "caveats": ["By our own rule, a cell is partly crystallised if its cations' strongest Bragg peak is over half a perfect crystal's. Glassy ones have 0.15 to 0.4 of it, and some lie between.", "The hybrid's gaps of these glasses can miss those of real films by about 2 eV either way. Silica's is 9.9 eV against a measured 8.9 (Afanas'ev and Stesmans, 2000), and MgO's barriers on GaN are 2.3 eV for holes and 0.1 for electrons, against a measured 1.2 and 2.8 (Supardan and colleagues, 2019)."], "quench_ps": 13.8, "partly_crystallised": false, "strongest_bragg_peak_of_the_cations": 0.156, "barriers_ev": {"electrons": -0.604, "holes": 1.36}, "r2scan_gap_at_one_k_point_ev": 1.642, "largest_force_left_ev_angstrom": 0.056, "structure_from_learned_potential": {"lattice_angstrom": [[9.567, 5.524, 0.0], [-9.567, 5.524, 0.0], [0.0, 0.0, 46.675]], "sites_fractional": [["Ga", 0.9929, 0.496, 0.6001], ["Ga", 0.1587, 0.8258, 0.6017], ["Ga", 0.9996, 0.0032, 0.602], ["Ga", 0.1703, 0.3319, 0.5979], ["Ga", 0.3248, 0.6596, 0.6026], ["Ga", 0.3289, 0.1677, 0.5999], ["Ga", 0.4984, 0.5004, 0.6023], ["Ga", 0.66, 0.8282, 0.6005], ["Ga", 0.4979, 0.9993, 0.5993], ["Ga", 0.6651, 0.3383, 0.6036], ["Ga", 0.8319, 0.6685, 0.6008], ["Ga", 0.8349, 0.1724, 0.6027], ["N", 0.1612, 0.6628, 0.5874], ["N", 0.3275, 0.9969, 0.5881], ["N", 0.1637, 0.1633, 0.5852], ["N", 0.3367, 0.5032, 0.5865], ["N", 0.492, 0.8282, 0.5876], ["N", 0.4979, 0.3337, 0.588], ["N", 0.6648, 0.6655, 0.5872], ["N", 0.8285, 0.0001, 0.5889], ["N", 0.6658, 0.171, 0.5884], ["N", 0.8288, 0.4998, 0.5867], ["N", 0.9985, 0.8357, 0.5877], ["N", 0.001, 0.3331, 0.5872], ["Ga", 0.1663, 0.6662, 0.5457], ["Ga", 0.3321, 0.9994, 0.5458], ["Ga", 0.1662, 0.1656, 0.5446], ["Ga", 0.3349, 0.5013, 0.5453], ["Ga", 0.4985, 0.8319, 0.5457], ["Ga", 0.5005, 0.334, 0.5461], ["Ga", 0.6664, 0.6661, 0.5456], ["Ga", 0.8331, 0.0004, 0.5464], ["Ga", 0.6673, 0.1684, 0.5462], ["Ga", 0.8322, 0.4997, 0.5455], ["Ga", 1.0, 0.8339, 0.5459], ["Ga", 0.9997, 0.3331, 0.5454], ["N", 0.0, 0.5, 0.5318], ["N", 0.1667, 0.8333, 0.5318], ["N", 0.0, 0.0, 0.5318], ["N", 0.1667, 0.3333, 0.5318], ["N", 0.3333, 0.6667, 0.5318], ["N", 0.3333, 0.1667, 0.5318], ["N", 0.5, 0.5, 0.5318], ["N", 0.6667, 0.8333, 0.5318], ["N", 0.5, 0.0, 0.5318], ["N", 0.6667, 0.3333, 0.5318], ["N", 0.8333, 0.6667, 0.5318], ["N", 0.8333, 0.1667, 0.5318], ["Ga", 0.0, 0.5, 0.4898], ["Ga", 0.1667, 0.8333, 0.4898], ["Ga", 0.0, 0.0, 0.4898], ["Ga", 0.1667, 0.3333, 0.4898], ["Ga", 0.3333, 0.6667, 0.4898], ["Ga", 0.3333, 0.1667, 0.4898], ["Ga", 0.5, 0.5, 0.4898], ["Ga", 0.6667, 0.8333, 0.4898], ["Ga", 0.5, 0.0, 0.4898], ["Ga", 0.6667, 0.3333, 0.4898], ["Ga", 0.8333, 0.6667, 0.4898], ["Ga", 0.8333, 0.1667, 0.4898], ["N", 0.1667, 0.6667, 0.4761], ["N", 0.3333, 1.0, 0.4761], ["N", 0.1667, 0.1667, 0.4761], ["N", 0.3333, 0.5, 0.4761], ["N", 0.5, 0.8333, 0.4761], ["N", 0.5, 0.3333, 0.4761], ["N", 0.6667, 0.6667, 0.4761], ["N", 0.8333, 1.0, 0.4761], ["N", 0.6667, 0.1667, 0.4761], ["N", 0.8333, 0.5, 0.4761], ["N", 0.0, 0.8333, 0.4761], ["N", 1.0, 0.3333, 0.4761], ["Ga", 0.1667, 0.6667, 0.4342], ["Ga", 0.3333, 1.0, 0.4342], ["Ga", 0.1667, 0.1667, 0.4342], ["Ga", 0.3333, 0.5, 0.4342], ["Ga", 0.5, 0.8333, 0.4342], ["Ga", 0.5, 0.3333, 0.4342], ["Ga", 0.6667, 0.6667, 0.4342], ["Ga", 0.8333, 1.0, 0.4342], ["Ga", 0.6667, 0.1667, 0.4342], ["Ga", 0.8333, 0.5, 0.4342], ["Ga", 0.0, 0.8333, 0.4342], ["Ga", 1.0, 0.3333, 0.4342], ["N", 0.0, 0.5, 0.4205], ["N", 0.1667, 0.8333, 0.4205], ["N", 0.0, 0.0, 0.4205], ["N", 0.1667, 0.3333, 0.4205], ["N", 0.3333, 0.6667, 0.4205], ["N", 0.3333, 0.1667, 0.4205], ["N", 0.5, 0.5, 0.4205], ["N", 0.6667, 0.8333, 0.4205], ["N", 0.5, 0.0, 0.4205], ["N", 0.6667, 0.3333, 0.4205], ["N", 0.8333, 0.6667, 0.4205], ["N", 0.8333, 0.1667, 0.4205], ["Ga", 0.0, 0.5, 0.3786], ["Ga", 0.1667, 0.8333, 0.3786], ["Ga", 0.0, 0.0, 0.3786], ["Ga", 0.1667, 0.3333, 0.3786], ["Ga", 0.3333, 0.6667, 0.3786], ["Ga", 0.3333, 0.1667, 0.3786], ["Ga", 0.5, 0.5, 0.3786], ["Ga", 0.6667, 0.8333, 0.3786], ["Ga", 0.5, 0.0, 0.3786], ["Ga", 0.6667, 0.3333, 0.3786], ["Ga", 0.8333, 0.6667, 0.3786], ["Ga", 0.8333, 0.1667, 0.3786], ["N", 0.1667, 0.6667, 0.3648], ["N", 0.3333, 1.0, 0.3648], ["N", 0.1667, 0.1667, 0.3648], ["N", 0.3333, 0.5, 0.3648], ["N", 0.5, 0.8333, 0.3648], ["N", 0.5, 0.3333, 0.3648], ["N", 0.6667, 0.6667, 0.3648], ["N", 0.8333, 1.0, 0.3648], ["N", 0.6667, 0.1667, 0.3648], ["N", 0.8333, 0.5, 0.3648], ["N", 0.0, 0.8333, 0.3648], ["N", 1.0, 0.3333, 0.3648], ["H", 0.3333, 1.0, 0.343], ["H", 0.1667, 0.1667, 0.343], ["H", 0.3333, 0.5, 0.343], ["H", 0.5, 0.8333, 0.343], ["H", 0.6667, 0.6667, 0.343], ["H", 0.6667, 0.1667, 0.343], ["H", 0.8333, 0.5, 0.343], ["H", 0.0, 0.8333, 0.343], ["H", 1.0, 0.3333, 0.343], ["Ga", 0.9956, 0.498, 0.0007], ["Ga", 0.1651, 0.8322, 0.0017], ["Ga", 0.0021, 0.9965, 0.9986], ["Ga", 0.1713, 0.3449, 0.9966], ["Ga", 0.3355, 0.6685, 0.0017], ["Ga", 0.34, 0.1688, 0.9954], ["Ga", 0.5027, 0.4971, 0.004], ["Ga", 0.6668, 0.8265, 0.0009], ["Ga", 0.5023, 0.0024, 0.0006], ["Ga", 0.6683, 0.3311, 0.0003], ["Ga", 0.834, 0.6669, 0.0015], ["Ga", 0.8366, 0.1602, 0.9992], ["N", 0.1655, 0.6645, 0.0142], ["N", 0.3348, 0.0026, 0.0128], ["N", 0.1716, 0.1721, 0.0092], ["N", 0.3352, 0.5012, 0.0144], ["N", 0.5036, 0.8367, 0.014], ["N", 0.4996, 0.3268, 0.0144], ["N", 0.6688, 0.6656, 0.0157], ["N", 0.8348, 0.9941, 0.0138], ["N", 0.6726, 0.1662, 0.0133], ["N", 0.8306, 0.4981, 0.0144], ["N", 0.0011, 0.8346, 0.015], ["N", 0.0, 0.3301, 0.0128], ["Ga", 0.1663, 0.6663, 0.0558], ["Ga", 0.3338, 0.0015, 0.055], ["Ga", 0.1683, 0.1681, 0.0535], ["Ga", 0.3326, 0.4995, 0.0559], ["Ga", 0.5009, 0.8341, 0.0557], ["Ga", 0.4995, 0.3311, 0.0557], ["Ga", 0.6675, 0.6672, 0.0566], ["Ga", 0.8339, 0.9992, 0.0554], ["Ga", 0.6682, 0.1669, 0.0553], ["Ga", 0.8328, 0.4996, 0.0558], ["Ga", 1.0, 0.834, 0.056], ["Ga", 0.0003, 0.3325, 0.0549], ["N", 0.0, 0.5, 0.0694], ["N", 0.1667, 0.8333, 0.0694], ["N", 0.0, 0.0, 0.0694], ["N", 0.1667, 0.3333, 0.0694], ["N", 0.3333, 0.6667, 0.0694], ["N", 0.3333, 0.1667, 0.0694], ["N", 0.5, 0.5, 0.0694], ["N", 0.6667, 0.8333, 0.0694], ["N", 0.5, 0.0, 0.0694], ["N", 0.6667, 0.3333, 0.0694], ["N", 0.8333, 0.6667, 0.0694], ["N", 0.8333, 0.1667, 0.0694], ["Ga", 0.0, 0.5, 0.1113], ["Ga", 0.1667, 0.8333, 0.1113], ["Ga", 0.0, 0.0, 0.1113], ["Ga", 0.1667, 0.3333, 0.1113], ["Ga", 0.3333, 0.6667, 0.1113], ["Ga", 0.3333, 0.1667, 0.1113], ["Ga", 0.5, 0.5, 0.1113], ["Ga", 0.6667, 0.8333, 0.1113], ["Ga", 0.5, 0.0, 0.1113], ["Ga", 0.6667, 0.3333, 0.1113], ["Ga", 0.8333, 0.6667, 0.1113], ["Ga", 0.8333, 0.1667, 0.1113], ["N", 0.1667, 0.6667, 0.125], ["N", 0.3333, 1.0, 0.125], ["N", 0.1667, 0.1667, 0.125], ["N", 0.3333, 0.5, 0.125], ["N", 0.5, 0.8333, 0.125], ["N", 0.5, 0.3333, 0.125], ["N", 0.6667, 0.6667, 0.125], ["N", 0.8333, 1.0, 0.125], ["N", 0.6667, 0.1667, 0.125], ["N", 0.8333, 0.5, 0.125], ["N", 0.0, 0.8333, 0.125], ["N", 1.0, 0.3333, 0.125], ["Ga", 0.1667, 0.6667, 0.1669], ["Ga", 0.3333, 1.0, 0.1669], ["Ga", 0.1667, 0.1667, 0.1669], ["Ga", 0.3333, 0.5, 0.1669], ["Ga", 0.5, 0.8333, 0.1669], ["Ga", 0.5, 0.3333, 0.1669], ["Ga", 0.6667, 0.6667, 0.1669], ["Ga", 0.8333, 1.0, 0.1669], ["Ga", 0.6667, 0.1667, 0.1669], ["Ga", 0.8333, 0.5, 0.1669], ["Ga", 0.0, 0.8333, 0.1669], ["Ga", 1.0, 0.3333, 0.1669], ["N", 0.0, 0.5, 0.1806], ["N", 0.1667, 0.8333, 0.1806], ["N", 0.0, 0.0, 0.1806], ["N", 0.1667, 0.3333, 0.1806], ["N", 0.3333, 0.6667, 0.1806], ["N", 0.3333, 0.1667, 0.1806], ["N", 0.5, 0.5, 0.1806], ["N", 0.6667, 0.8333, 0.1806], ["N", 0.5, 0.0, 0.1806], ["N", 0.6667, 0.3333, 0.1806], ["N", 0.8333, 0.6667, 0.1806], ["N", 0.8333, 0.1667, 0.1806], ["Ga", 0.0, 0.5, 0.2226], ["Ga", 0.1667, 0.8333, 0.2226], ["Ga", 0.0, 0.0, 0.2226], ["Ga", 0.1667, 0.3333, 0.2226], ["Ga", 0.3333, 0.6667, 0.2226], ["Ga", 0.3333, 0.1667, 0.2226], ["Ga", 0.5, 0.5, 0.2226], ["Ga", 0.6667, 0.8333, 0.2226], ["Ga", 0.5, 0.0, 0.2226], ["Ga", 0.6667, 0.3333, 0.2226], ["Ga", 0.8333, 0.6667, 0.2226], ["Ga", 0.8333, 0.1667, 0.2226], ["N", 0.1667, 0.6667, 0.2363], ["N", 0.3333, 1.0, 0.2363], ["N", 0.1667, 0.1667, 0.2363], ["N", 0.3333, 0.5, 0.2363], ["N", 0.5, 0.8333, 0.2363], ["N", 0.5, 0.3333, 0.2363], ["N", 0.6667, 0.6667, 0.2363], ["N", 0.8333, 1.0, 0.2363], ["N", 0.6667, 0.1667, 0.2363], ["N", 0.8333, 0.5, 0.2363], ["N", 0.0, 0.8333, 0.2363], ["N", 1.0, 0.3333, 0.2363], ["H", 0.3333, 1.0, 0.2581], ["H", 0.1667, 0.1667, 0.2581], ["H", 0.3333, 0.5, 0.2581], ["H", 0.5, 0.8333, 0.2581], ["H", 0.6667, 0.6667, 0.2581], ["H", 0.6667, 0.1667, 0.2581], ["H", 0.8333, 0.5, 0.2581], ["H", 0.0, 0.8333, 0.2581], ["H", 1.0, 0.3333, 0.2581], ["Be", 0.2518, 0.7467, 0.8509], ["O", 0.2682, 0.5883, 0.8605], ["O", 0.2725, 0.6017, 0.6407], ["In", 0.2337, 0.2839, 0.7771], ["O", 0.0377, 0.046, 0.6398], ["O", 0.4861, 0.2513, 0.8076], ["O", 0.8732, 0.3911, 0.7936], ["In", 0.6669, 0.9388, 0.7683], ["Be", 0.628, 0.5343, 0.8594], ["In", 0.8174, 0.5163, 0.9362], ["O", 0.3286, 0.4134, 0.8172], ["In", 0.4782, 0.7158, 0.8817], ["O", 0.6101, 0.6785, 0.6886], ["Be", 0.5226, 0.1629, 0.9461], ["O", 0.4669, 0.1543, 0.7405], ["O", 0.9735, 0.4874, 0.9617], ["O", 0.0307, 0.2695, 0.7255], ["Be", 0.9134, 0.0393, 0.9451], ["Be", 0.7413, 0.5549, 0.7465], ["Be", 0.0077, 0.1355, 0.7474], ["In", 0.6605, 0.2686, 0.7786], ["O", 0.3963, 0.1975, 0.955], ["O", 0.5225, 0.499, 0.9654], ["O", 0.4919, 0.8162, 0.7431], ["Be", 0.2643, 0.8267, 0.7912], ["Be", 0.9839, 0.0157, 0.6719], ["O", 0.763, 0.2417, 0.7429], ["O", 0.2248, 0.718, 0.8166], ["O", 0.7065, 0.6746, 0.7429], ["O", 0.1132, 0.7222, 0.8688], ["O", 0.3232, 0.1709, 0.6401], ["Be", 0.5882, 0.6647, 0.6562], ["Be", 0.8818, 0.5034, 0.7071], ["Be", 0.4588, 0.2649, 0.8403], ["In", 0.7921, 0.8273, 0.7113], ["In", 0.8263, 0.1556, 0.71], ["O", 0.9359, 0.0674, 0.8327], ["O", 0.7046, 0.8543, 0.8693], ["O", 0.5999, 0.0518, 0.698], ["In", 0.8695, 0.1111, 0.8731], ["O", 0.2261, 0.7971, 0.7588], ["O", 0.8467, 0.6647, 0.6398], ["O", 0.2891, 0.986, 0.6983], ["Be", 0.431, 0.9608, 0.8933], ["In", 0.6645, 0.9943, 0.6591], ["O", 0.3713, 0.9754, 0.8026], ["Be", 0.5389, 0.3888, 0.6558], ["In", 0.5384, 0.4788, 0.7955], ["Be", 0.2083, 0.4473, 0.6516], ["O", 0.1775, 0.5722, 0.9218], ["O", 0.4773, 0.8648, 0.9117], ["In", 0.6864, 0.2972, 0.8822], ["O", 0.0085, 0.1981, 0.7792], ["Be", 0.0008, 0.8175, 0.9499], ["In", 0.6268, 0.2598, 0.708], ["Be", 0.5325, 0.3745, 0.9494], ["Be", 0.9181, 0.3397, 0.6601], ["O", 0.0708, 0.9544, 0.879], ["Be", 0.5453, 0.6343, 0.9502], ["O", 0.4076, 0.8764, 0.8614], ["O", 0.2398, 0.7069, 0.7093], ["O", 0.856, 0.6829, 0.9626], ["O", 0.0876, 0.4025, 0.6739], ["O", 0.6645, 0.6022, 0.8272], ["O", 0.0412, 0.3448, 0.8247], ["In", 0.1338, 0.6286, 0.6688], ["Be", 0.9269, 0.3864, 0.8224], ["In", 0.2753, 0.7925, 0.9379], ["O", 0.6408, 0.7895, 0.961], ["O", 0.6998, 0.1328, 0.8607], ["O", 0.6305, 0.8054, 0.6397], ["O", 0.1427, 0.1812, 0.6838], ["O", 0.348, 0.6852, 0.9626], ["In", 0.0575, 0.4905, 0.8829], ["O", 0.517, 0.1351, 0.9081], ["Be", 0.1345, 0.6896, 0.7353], ["O", 0.3086, 0.4505, 0.7064], ["O", 0.494, 0.9934, 0.639], ["In", 0.3325, 0.6063, 0.7347], ["In", 0.1102, 0.0219, 0.8365], ["O", 0.9909, 0.7683, 0.9171], ["Be", 0.9834, 0.1975, 0.8113], ["O", 0.1485, 0.8374, 0.9627], ["O", 0.9051, 0.4539, 0.8493], ["O", 0.95, 0.4745, 0.639], ["In", 0.7619, 0.8209, 0.8278], ["In", 0.2705, 0.3659, 0.8649], ["Be", 0.3017, 0.552, 0.9407], ["O", 0.8356, 0.008, 0.6832], ["O", 0.9377, 0.6104, 0.6809], ["O", 0.1792, 0.4119, 0.9591], ["O", 0.6702, 0.3848, 0.6429], ["O", 0.6036, 0.8359, 0.808], ["O", 0.0607, 0.2961, 0.8814], ["O", 0.8289, 0.1896, 0.642], ["Be", 0.4758, 0.4682, 0.9066], ["In", 0.3249, 0.9974, 0.656], ["O", 0.8391, 0.9998, 0.7416], ["In", 0.2275, 0.5335, 0.8133], ["O", 0.6907, 0.4664, 0.7731], ["O", 0.7778, 0.6314, 0.8756], ["O", 0.324, 0.3253, 0.906], ["O", 0.1605, 0.8083, 0.642], ["Be", 0.1119, 0.837, 0.8918], ["O", 0.8354, 0.1096, 0.9605], ["In", 0.6445, 0.9599, 0.9402], ["In", 0.8582, 0.8256, 0.8953], ["O", 0.2172, 0.1055, 0.7994], ["O", 0.8443, 0.9978, 0.9143], ["O", 0.9509, 0.8204, 0.8231], ["O", 0.1521, 0.1356, 0.7444], ["O", 0.5212, 0.5132, 0.6424], ["O", 0.8635, 0.4069, 0.9064], ["O", 0.7288, 0.4785, 0.7176], ["O", 0.5969, 0.4394, 0.919], ["Be", 0.835, 0.5188, 0.6504], ["O", 0.5865, 0.3698, 0.8571], ["O", 0.8352, 0.3405, 0.6891], ["O", 0.4472, 0.5911, 0.9233], ["In", 0.5282, 0.5028, 0.7148], ["O", 0.484, 0.323, 0.6881], ["O", 0.667, 0.0949, 0.7935], ["O", 0.1985, 0.4942, 0.7689], ["O", 0.9594, 0.8687, 0.6843], ["Be", 0.181, 0.1871, 0.6498], ["In", 0.5461, 0.9849, 0.8279], ["In", 0.9194, 0.6443, 0.8442], ["O", 0.6504, 0.3239, 0.9602], ["O", 0.3126, 0.1852, 0.8562], ["Be", 0.9373, 0.742, 0.6669], ["Be", 0.3552, 0.1044, 0.7995], ["In", 0.9782, 0.3845, 0.7574], ["In", 0.3983, 0.936, 0.7288], ["In", 0.2858, 0.1625, 0.7121], ["O", 0.4923, 0.5338, 0.8734], ["O", 0.2726, 0.9265, 0.9045], ["O", 0.99, 0.9694, 0.9586], ["O", 0.9914, 0.5551, 0.7336], ["Be", 0.0844, 0.4682, 0.9471], ["O", 0.2111, 0.3301, 0.6357], ["Be", 0.1421, 0.3266, 0.6983], ["O", 0.4236, 0.4474, 0.7578], ["O", 0.5106, 0.0225, 0.9604], ["In", 0.3186, 0.1402, 0.9041]]}, "structure_after_r2scan": {"lattice_angstrom": [[9.567, 5.524, 0.0], [-9.567, 5.524, 0.0], [0.0, 0.0, 46.675]], "sites_fractional": [["Ga", 0.9932, 0.4959, 0.6], ["Ga", 0.1598, 0.8261, 0.6017], ["Ga", 0.9998, 0.0038, 0.6018], ["Ga", 0.171, 0.3324, 0.5979], ["Ga", 0.3254, 0.6598, 0.6025], ["Ga", 0.3287, 0.167, 0.6001], ["Ga", 0.4993, 0.501, 0.6023], ["Ga", 0.6603, 0.8283, 0.6004], ["Ga", 0.4982, 0.9995, 0.5994], ["Ga", 0.6656, 0.3385, 0.6034], ["Ga", 0.833, 0.6692, 0.6008], ["Ga", 0.835, 0.1722, 0.6026], ["N", 0.1617, 0.6628, 0.5875], ["N", 0.3281, 0.997, 0.5881], ["N", 0.1644, 0.1639, 0.5852], ["N", 0.3375, 0.5036, 0.5866], ["N", 0.4925, 0.8286, 0.5876], ["N", 0.4981, 0.3337, 0.5882], ["N", 0.6656, 0.6658, 0.5872], ["N", 0.8287, 0.0003, 0.5888], ["N", 0.6662, 0.1712, 0.5884], ["N", 0.8293, 0.5002, 0.5867], ["N", 0.9996, 0.8363, 0.5878], ["N", 0.0014, 0.3331, 0.5873], ["Ga", 0.1664, 0.6663, 0.5457], ["Ga", 0.3321, 0.9994, 0.5458], ["Ga", 0.1663, 0.1658, 0.5446], ["Ga", 0.3351, 0.5015, 0.5453], ["Ga", 0.4985, 0.8319, 0.5457], ["Ga", 0.5005, 0.334, 0.5461], ["Ga", 0.6665, 0.6662, 0.5456], ["Ga", 0.833, 0.0004, 0.5463], ["Ga", 0.6673, 0.1685, 0.5462], ["Ga", 0.8322, 0.4998, 0.5455], ["Ga", 0.0001, 0.834, 0.5459], ["Ga", 0.9998, 0.3331, 0.5454], ["N", 0.0, 0.5, 0.5318], ["N", 0.1667, 0.8333, 0.5318], ["N", 0.0, 0.0, 0.5318], ["N", 0.1667, 0.3333, 0.5318], ["N", 0.3333, 0.6667, 0.5318], ["N", 0.3333, 0.1667, 0.5318], ["N", 0.5, 0.5, 0.5318], ["N", 0.6667, 0.8333, 0.5318], ["N", 0.5, 0.0, 0.5318], ["N", 0.6667, 0.3333, 0.5318], ["N", 0.8333, 0.6667, 0.5318], ["N", 0.8333, 0.1667, 0.5318], ["Ga", 0.0, 0.5, 0.4898], ["Ga", 0.1667, 0.8333, 0.4898], ["Ga", 0.0, 0.0, 0.4898], ["Ga", 0.1667, 0.3333, 0.4898], ["Ga", 0.3333, 0.6667, 0.4898], ["Ga", 0.3333, 0.1667, 0.4898], ["Ga", 0.5, 0.5, 0.4898], ["Ga", 0.6667, 0.8333, 0.4898], ["Ga", 0.5, 0.0, 0.4898], ["Ga", 0.6667, 0.3333, 0.4898], ["Ga", 0.8333, 0.6667, 0.4898], ["Ga", 0.8333, 0.1667, 0.4898], ["N", 0.1667, 0.6667, 0.4761], ["N", 0.3333, 1.0, 0.4761], ["N", 0.1667, 0.1667, 0.4761], ["N", 0.3333, 0.5, 0.4761], ["N", 0.5, 0.8333, 0.4761], ["N", 0.5, 0.3333, 0.4761], ["N", 0.6667, 0.6667, 0.4761], ["N", 0.8333, 1.0, 0.4761], ["N", 0.6667, 0.1667, 0.4761], ["N", 0.8333, 0.5, 0.4761], ["N", 0.0, 0.8333, 0.4761], ["N", 1.0, 0.3333, 0.4761], ["Ga", 0.1667, 0.6667, 0.4342], ["Ga", 0.3333, 1.0, 0.4342], ["Ga", 0.1667, 0.1667, 0.4342], ["Ga", 0.3333, 0.5, 0.4342], ["Ga", 0.5, 0.8333, 0.4342], ["Ga", 0.5, 0.3333, 0.4342], ["Ga", 0.6667, 0.6667, 0.4342], ["Ga", 0.8333, 1.0, 0.4342], ["Ga", 0.6667, 0.1667, 0.4342], ["Ga", 0.8333, 0.5, 0.4342], ["Ga", 0.0, 0.8333, 0.4342], ["Ga", 1.0, 0.3333, 0.4342], ["N", 0.0, 0.5, 0.4205], ["N", 0.1667, 0.8333, 0.4205], ["N", 0.0, 0.0, 0.4205], ["N", 0.1667, 0.3333, 0.4205], ["N", 0.3333, 0.6667, 0.4205], ["N", 0.3333, 0.1667, 0.4205], ["N", 0.5, 0.5, 0.4205], ["N", 0.6667, 0.8333, 0.4205], ["N", 0.5, 0.0, 0.4205], ["N", 0.6667, 0.3333, 0.4205], ["N", 0.8333, 0.6667, 0.4205], ["N", 0.8333, 0.1667, 0.4205], ["Ga", 0.0, 0.5, 0.3786], ["Ga", 0.1667, 0.8333, 0.3786], ["Ga", 0.0, 0.0, 0.3786], ["Ga", 0.1667, 0.3333, 0.3786], ["Ga", 0.3333, 0.6667, 0.3786], ["Ga", 0.3333, 0.1667, 0.3786], ["Ga", 0.5, 0.5, 0.3786], ["Ga", 0.6667, 0.8333, 0.3786], ["Ga", 0.5, 0.0, 0.3786], ["Ga", 0.6667, 0.3333, 0.3786], ["Ga", 0.8333, 0.6667, 0.3786], ["Ga", 0.8333, 0.1667, 0.3786], ["N", 0.1667, 0.6667, 0.3648], ["N", 0.3333, 1.0, 0.3648], ["N", 0.1667, 0.1667, 0.3648], ["N", 0.3333, 0.5, 0.3648], ["N", 0.5, 0.8333, 0.3648], ["N", 0.5, 0.3333, 0.3648], ["N", 0.6667, 0.6667, 0.3648], ["N", 0.8333, 1.0, 0.3648], ["N", 0.6667, 0.1667, 0.3648], ["N", 0.8333, 0.5, 0.3648], ["N", 0.0, 0.8333, 0.3648], ["N", 1.0, 0.3333, 0.3648], ["H", 0.3333, 1.0, 0.343], ["H", 0.1667, 0.1667, 0.343], ["H", 0.3333, 0.5, 0.343], ["H", 0.5, 0.8333, 0.343], ["H", 0.6667, 0.6667, 0.343], ["H", 0.6667, 0.1667, 0.343], ["H", 0.8333, 0.5, 0.343], ["H", 0.0, 0.8333, 0.343], ["H", 1.0, 0.3333, 0.343], ["Ga", 0.9964, 0.4986, 0.0006], ["Ga", 0.1659, 0.8331, 0.0017], ["Ga", 0.0027, 0.9974, 0.9986], ["Ga", 0.172, 0.3462, 0.9966], ["Ga", 0.3364, 0.6698, 0.0016], ["Ga", 0.3408, 0.1698, 0.9953], ["Ga", 0.5034, 0.498, 0.004], ["Ga", 0.6676, 0.8272, 0.0007], ["Ga", 0.5034, 0.0034, 0.0005], ["Ga", 0.6693, 0.3321, 0.0003], ["Ga", 0.8351, 0.6679, 0.0014], ["Ga", 0.8372, 0.1608, 0.9992], ["N", 0.1662, 0.6654, 0.0141], ["N", 0.3358, 0.0036, 0.0127], ["N", 0.1725, 0.173, 0.0091], ["N", 0.3363, 0.5025, 0.0143], ["N", 0.5047, 0.8378, 0.014], ["N", 0.5005, 0.3276, 0.0143], ["N", 0.6698, 0.6664, 0.0156], ["N", 0.8356, 0.9948, 0.0138], ["N", 0.6735, 0.1673, 0.0133], ["N", 0.8317, 0.4992, 0.0144], ["N", 0.002, 0.8355, 0.015], ["N", 0.0008, 0.331, 0.0128], ["Ga", 0.1663, 0.6664, 0.0558], ["Ga", 0.3339, 0.0016, 0.055], ["Ga", 0.1683, 0.1683, 0.0536], ["Ga", 0.3326, 0.4997, 0.0558], ["Ga", 0.501, 0.8343, 0.0557], ["Ga", 0.4995, 0.3312, 0.0557], ["Ga", 0.6677, 0.6674, 0.0566], ["Ga", 0.8339, 0.9992, 0.0554], ["Ga", 0.6683, 0.167, 0.0553], ["Ga", 0.8329, 0.4998, 0.0559], ["Ga", 1.0, 0.834, 0.056], ["Ga", 0.0003, 0.3326, 0.0549], ["N", 0.0, 0.5, 0.0694], ["N", 0.1667, 0.8333, 0.0694], ["N", 0.0, 0.0, 0.0694], ["N", 0.1667, 0.3333, 0.0694], ["N", 0.3333, 0.6667, 0.0694], ["N", 0.3333, 0.1667, 0.0694], ["N", 0.5, 0.5, 0.0694], ["N", 0.6667, 0.8333, 0.0694], ["N", 0.5, 0.0, 0.0694], ["N", 0.6667, 0.3333, 0.0694], ["N", 0.8333, 0.6667, 0.0694], ["N", 0.8333, 0.1667, 0.0694], ["Ga", 0.0, 0.5, 0.1113], ["Ga", 0.1667, 0.8333, 0.1113], ["Ga", 0.0, 0.0, 0.1113], ["Ga", 0.1667, 0.3333, 0.1113], ["Ga", 0.3333, 0.6667, 0.1113], ["Ga", 0.3333, 0.1667, 0.1113], ["Ga", 0.5, 0.5, 0.1113], ["Ga", 0.6667, 0.8333, 0.1113], ["Ga", 0.5, 0.0, 0.1113], ["Ga", 0.6667, 0.3333, 0.1113], ["Ga", 0.8333, 0.6667, 0.1113], ["Ga", 0.8333, 0.1667, 0.1113], ["N", 0.1667, 0.6667, 0.125], ["N", 0.3333, 1.0, 0.125], ["N", 0.1667, 0.1667, 0.125], ["N", 0.3333, 0.5, 0.125], ["N", 0.5, 0.8333, 0.125], ["N", 0.5, 0.3333, 0.125], ["N", 0.6667, 0.6667, 0.125], ["N", 0.8333, 1.0, 0.125], ["N", 0.6667, 0.1667, 0.125], ["N", 0.8333, 0.5, 0.125], ["N", 0.0, 0.8333, 0.125], ["N", 1.0, 0.3333, 0.125], ["Ga", 0.1667, 0.6667, 0.1669], ["Ga", 0.3333, 1.0, 0.1669], ["Ga", 0.1667, 0.1667, 0.1669], ["Ga", 0.3333, 0.5, 0.1669], ["Ga", 0.5, 0.8333, 0.1669], ["Ga", 0.5, 0.3333, 0.1669], ["Ga", 0.6667, 0.6667, 0.1669], ["Ga", 0.8333, 1.0, 0.1669], ["Ga", 0.6667, 0.1667, 0.1669], ["Ga", 0.8333, 0.5, 0.1669], ["Ga", 0.0, 0.8333, 0.1669], ["Ga", 1.0, 0.3333, 0.1669], ["N", 0.0, 0.5, 0.1806], ["N", 0.1667, 0.8333, 0.1806], ["N", 0.0, 0.0, 0.1806], ["N", 0.1667, 0.3333, 0.1806], ["N", 0.3333, 0.6667, 0.1806], ["N", 0.3333, 0.1667, 0.1806], ["N", 0.5, 0.5, 0.1806], ["N", 0.6667, 0.8333, 0.1806], ["N", 0.5, 0.0, 0.1806], ["N", 0.6667, 0.3333, 0.1806], ["N", 0.8333, 0.6667, 0.1806], ["N", 0.8333, 0.1667, 0.1806], ["Ga", 0.0, 0.5, 0.2226], ["Ga", 0.1667, 0.8333, 0.2226], ["Ga", 0.0, 0.0, 0.2226], ["Ga", 0.1667, 0.3333, 0.2226], ["Ga", 0.3333, 0.6667, 0.2226], ["Ga", 0.3333, 0.1667, 0.2226], ["Ga", 0.5, 0.5, 0.2226], ["Ga", 0.6667, 0.8333, 0.2226], ["Ga", 0.5, 0.0, 0.2226], ["Ga", 0.6667, 0.3333, 0.2226], ["Ga", 0.8333, 0.6667, 0.2226], ["Ga", 0.8333, 0.1667, 0.2226], ["N", 0.1667, 0.6667, 0.2363], ["N", 0.3333, 1.0, 0.2363], ["N", 0.1667, 0.1667, 0.2363], ["N", 0.3333, 0.5, 0.2363], ["N", 0.5, 0.8333, 0.2363], ["N", 0.5, 0.3333, 0.2363], ["N", 0.6667, 0.6667, 0.2363], ["N", 0.8333, 1.0, 0.2363], ["N", 0.6667, 0.1667, 0.2363], ["N", 0.8333, 0.5, 0.2363], ["N", 0.0, 0.8333, 0.2363], ["N", 1.0, 0.3333, 0.2363], ["H", 0.3333, 1.0, 0.2581], ["H", 0.1667, 0.1667, 0.2581], ["H", 0.3333, 0.5, 0.2581], ["H", 0.5, 0.8333, 0.2581], ["H", 0.6667, 0.6667, 0.2581], ["H", 0.6667, 0.1667, 0.2581], ["H", 0.8333, 0.5, 0.2581], ["H", 0.0, 0.8333, 0.2581], ["H", 1.0, 0.3333, 0.2581], ["Be", 0.2536, 0.7492, 0.851], ["O", 0.272, 0.5954, 0.8605], ["O", 0.2751, 0.6029, 0.6408], ["In", 0.2367, 0.2875, 0.7769], ["O", 0.0348, 0.0472, 0.6396], ["O", 0.4876, 0.2536, 0.8074], ["O", 0.8728, 0.3885, 0.7939], ["In", 0.6692, 0.9376, 0.7684], ["Be", 0.6298, 0.5359, 0.8596], ["In", 0.8186, 0.5161, 0.9362], ["O", 0.3309, 0.4161, 0.8174], ["In", 0.4797, 0.7165, 0.8818], ["O", 0.6102, 0.6807, 0.6889], ["Be", 0.5253, 0.1643, 0.9462], ["O", 0.4738, 0.1588, 0.7416], ["O", 0.974, 0.4869, 0.9616], ["O", 0.0321, 0.2714, 0.7256], ["Be", 0.914, 0.0405, 0.9452], ["Be", 0.7452, 0.5582, 0.7467], ["Be", 0.0101, 0.1384, 0.7474], ["In", 0.6602, 0.2693, 0.778], ["O", 0.3987, 0.1992, 0.9547], ["O", 0.5238, 0.5, 0.9654], ["O", 0.494, 0.818, 0.7429], ["Be", 0.2643, 0.8287, 0.7914], ["Be", 0.9812, 0.0147, 0.6715], ["O", 0.7674, 0.247, 0.7425], ["O", 0.2245, 0.7194, 0.8166], ["O", 0.7098, 0.6776, 0.7432], ["O", 0.1149, 0.7244, 0.869], ["O", 0.3182, 0.1663, 0.6402], ["Be", 0.5886, 0.6663, 0.6564], ["Be", 0.8836, 0.5054, 0.7072], ["Be", 0.4608, 0.266, 0.8402], ["In", 0.7932, 0.8292, 0.7114], ["In", 0.8276, 0.1571, 0.7102], ["O", 0.94, 0.0709, 0.8328], ["O", 0.7045, 0.8545, 0.8696], ["O", 0.5994, 0.0527, 0.6981], ["In", 0.8733, 0.1143, 0.8731], ["O", 0.2277, 0.8001, 0.7589], ["O", 0.8479, 0.6644, 0.6397], ["O", 0.2932, 0.9917, 0.6992], ["Be", 0.4314, 0.9619, 0.893], ["In", 0.664, 0.9947, 0.6592], ["O", 0.3696, 0.977, 0.8029], ["Be", 0.5429, 0.3931, 0.656], ["In", 0.5425, 0.4809, 0.7955], ["Be", 0.2104, 0.4484, 0.6515], ["O", 0.1788, 0.5736, 0.9218], ["O", 0.4774, 0.8656, 0.9113], ["In", 0.6905, 0.2997, 0.8816], ["O", 0.0114, 0.201, 0.7793], ["Be", 0.0017, 0.8186, 0.9499], ["In", 0.6279, 0.2612, 0.7079], ["Be", 0.5346, 0.3762, 0.9496], ["Be", 0.9184, 0.3403, 0.6599], ["O", 0.0673, 0.9512, 0.8781], ["Be", 0.5477, 0.6356, 0.9501], ["O", 0.4083, 0.882, 0.8611], ["O", 0.2414, 0.7083, 0.7094], ["O", 0.8577, 0.6832, 0.9625], ["O", 0.0897, 0.4042, 0.6739], ["O", 0.6654, 0.6037, 0.8275], ["O", 0.045, 0.3487, 0.8248], ["In", 0.1356, 0.6294, 0.6688], ["Be", 0.9294, 0.3886, 0.8226], ["In", 0.2761, 0.7943, 0.9376], ["O", 0.6416, 0.7906, 0.9609], ["O", 0.7038, 0.1355, 0.86], ["O", 0.6317, 0.8064, 0.6397], ["O", 0.1412, 0.1826, 0.6836], ["O", 0.3485, 0.6873, 0.9626], ["In", 0.0603, 0.4937, 0.8828], ["O", 0.5212, 0.137, 0.9079], ["Be", 0.1365, 0.692, 0.7353], ["O", 0.3101, 0.4506, 0.7068], ["O", 0.4944, 0.9943, 0.6391], ["In", 0.3344, 0.609, 0.7343], ["In", 0.1121, 0.0217, 0.8361], ["O", 0.9932, 0.7711, 0.9172], ["Be", 0.9875, 0.2006, 0.8114], ["O", 0.1492, 0.8376, 0.9626], ["O", 0.9071, 0.4564, 0.8493], ["O", 0.9514, 0.4754, 0.6389], ["In", 0.7634, 0.8219, 0.8282], ["In", 0.2724, 0.3657, 0.8646], ["Be", 0.3031, 0.5543, 0.9409], ["O", 0.835, 0.0084, 0.6833], ["O", 0.9396, 0.6115, 0.6809], ["O", 0.1808, 0.4136, 0.959], ["O", 0.6719, 0.3857, 0.643], ["O", 0.606, 0.8377, 0.8083], ["O", 0.0638, 0.3, 0.8812], ["O", 0.8292, 0.1901, 0.642], ["Be", 0.4757, 0.4692, 0.9067], ["In", 0.3251, 0.9964, 0.6567], ["O", 0.8419, 0.0014, 0.7418], ["In", 0.2313, 0.5372, 0.8132], ["O", 0.6966, 0.4706, 0.7734], ["O", 0.7799, 0.6332, 0.8756], ["O", 0.3238, 0.3268, 0.906], ["O", 0.1626, 0.8083, 0.6421], ["Be", 0.1132, 0.8401, 0.8917], ["O", 0.835, 0.1095, 0.9606], ["In", 0.6452, 0.9607, 0.9397], ["In", 0.8587, 0.8266, 0.8957], ["O", 0.2192, 0.1098, 0.7994], ["O", 0.8458, 0.0004, 0.9143], ["O", 0.9515, 0.8209, 0.8224], ["O", 0.1544, 0.1381, 0.7443], ["O", 0.5232, 0.5151, 0.6425], ["O", 0.8657, 0.4079, 0.9064], ["O", 0.7302, 0.4804, 0.7177], ["O", 0.5964, 0.4399, 0.919], ["Be", 0.8366, 0.5189, 0.6502], ["O", 0.5888, 0.3713, 0.8569], ["O", 0.8366, 0.3419, 0.689], ["O", 0.4487, 0.5926, 0.9234], ["In", 0.5311, 0.5047, 0.715], ["O", 0.4857, 0.3247, 0.6881], ["O", 0.6609, 0.0918, 0.7924], ["O", 0.202, 0.4974, 0.7688], ["O", 0.9591, 0.869, 0.6841], ["Be", 0.1792, 0.1868, 0.6497], ["In", 0.5469, 0.9872, 0.8277], ["In", 0.9218, 0.647, 0.844], ["O", 0.6521, 0.326, 0.9602], ["O", 0.3155, 0.185, 0.8564], ["Be", 0.9368, 0.7413, 0.6669], ["Be", 0.3564, 0.1073, 0.7993], ["In", 0.9807, 0.3872, 0.7577], ["In", 0.4013, 0.9406, 0.7297], ["In", 0.2856, 0.1677, 0.7114], ["O", 0.4934, 0.5345, 0.8736], ["O", 0.2741, 0.9303, 0.9045], ["O", 0.9898, 0.9695, 0.9587], ["O", 0.9932, 0.5575, 0.7338], ["Be", 0.0852, 0.4686, 0.947], ["O", 0.212, 0.3307, 0.6357], ["Be", 0.1418, 0.3276, 0.6982], ["O", 0.4274, 0.4489, 0.7579], ["O", 0.5129, 0.0244, 0.9603], ["In", 0.3263, 0.146, 0.9045]]}, "definitions": "The barrier for holes is the channel's valence edge less the insulator's, and that for electrons is the insulator's conduction edge less the channel's. By our own rule, the glass's valence edge passes over one filled level for every 20 anions, which in oxides usually puts it 0.2 to 0.7 eV under the highest, and with nitrogen can put it further. Its conduction edge passes over up to as many empty levels that are spread over fewer than ten atoms.", "run_times": ["r²SCAN and HSE06 on the channel's crystal (4 atoms): 11 s on 16 vCPUs (Intel Xeon).", "melt, quench and vibrations of the glass with PET-MAD, 6 runs (126 atoms): 3,233 to 3,414 s each on 4 vCPUs (AMD EPYC).", "r²SCAN relaxation of the glass in the DFT code, 6 runs (126 atoms): 180 to 703 s each on 16 vCPUs (AMD EPYC, Intel Xeon).", "levels of the glass in the DFT code, once with HSE06 and twice with dielectric-dependent PBE0, 6 runs (126 atoms): 231 to 621 s each on 16 vCPUs (AMD EPYC, Intel Xeon).", "melt and quench of the insulator on the channel with PET-MAD, 10 runs (312 atoms): 873 to 2,025 s each on 16 vCPUs (AMD EPYC, Intel Xeon).", "r²SCAN relaxation of the stack in the DFT code, 10 runs (402 atoms): 363 to 911 s each on 16 vCPUs (AMD EPYC, Intel Xeon)."]}